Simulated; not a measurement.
{"formula": "ZrPdCu2", "space_group": "Pmmn", "property": "Bader charges", "method": {"name": "r²SCAN, with Bader's analysis of the density", "program": "our DFT code", "known_error": "In our tests on over 100 crystals, our DFT code's and VASP's mean charges of an element differed by 0.01 e in the median, and by about 0.3 e at most, in perchlorates, where our DFT code's match a calculation with all the electrons."}, "notes": ["A Bader charge is not an oxidation state: in a salt it's usually smaller, and in an alloy it also counts how the atoms share the space.", "Our own script averages the atoms' charges, and gives any maximum of the density on a bond between two like atoms of a non-metal or metalloid to those atoms.", "Electrons between the atoms, as in an electride, count as an atom's unless the density has a maximum there."], "values": {"mean_charges_e": {"Zr": 1.68, "Pd": -0.95, "Cu": -0.36}, "mean_basin_volumes_Å3": {"Zr": 13.0, "Pd": 18.5, "Cu": 14.0}}, "structure": {"origin_choice": 2, "cell": {"a": 4.591, "b": 5.438, "c": 4.77}, "sites": [["Zr", "2a", 0.25, 0.25, 0.1499], ["Pd", "2b", 0.25, 0.75, 0.1746], ["Cu", "4e", 0.25, 0.5067, 0.6509]], "relaxed_in": "r²SCAN", "starting_structure": "a calculated one from the Alexandria database"}, "ground_state": {"method": "r²SCAN", "program": "our DFT code", "energy_above_hull_meV_per_atom": 51, "magnetic_order": "none"}, "run_times": {"this_property": ["Our DFT code, r²SCAN single point with Bader charges (8 atoms, 784 k-points): 32 s on 4 vCPUs (AMD EPYC)."]}}